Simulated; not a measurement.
{"formula": "Cs2NaSbCl6", "space_group": "Fm-3m", "property": "electric field gradients and quadrupole couplings", "method": {"name": "r²SCAN+rVV10", "program": "dft", "known_error": "In our tests on 74 crystals, 83 quadrupole couplings of various elements lay typically 10% from the measured ones, and within 25% four times in five, though small ones can be far off."}, "notes": ["The gradients are for atoms at rest. Vzz is the tensor's principal value of largest size. A coupling is the size of eQVzz/h, for the isotope's tabulated quadrupole moment Q (Stone, IAEA, INDC(NDS)-0833, 2021).", "Spin–orbit coupling is left out, which can move the gradients at and beside Sb. In our tests it moved some heavy elements' by next to nothing, and Bi's in Bi₂Se₃ by over half.", "The remaining notes are on the crystal's structure and ground state.", "The gap of a halide in r²SCAN+rVV10 is typically 25 to 35% too narrow, by our tests."], "values": {"sites": {"Cs": {"Vzz_1e21_V_per_m2": 0.0}, "Na": {"Vzz_1e21_V_per_m2": 0.0}, "Sb": {"Vzz_1e21_V_per_m2": 0.0}, "Cl": {"Vzz_1e21_V_per_m2": 9.98, "asymmetry": 0.0, "Vzz_axis": "along ⟨100⟩ (along its bonds to Na and Sb)", "isotope": "35Cl", "quadrupole_coupling_size_MHz": 19.7, "highest_NQR_line_MHz": 9.86}}}, "structure": {"cell": {"a": 10.676}, "sites": [["Cs", "8c", 0.25, 0.25, 0.25], ["Na", "4a", 0, 0, 0], ["Sb", "4b", 0.5, 0.5, 0.5], ["Cl", "24e", 0.2529, 0, 0]], "relaxed_in": "r²SCAN+rVV10", "starting_structure": "a calculated one from the Materials Project"}, "ground_state": {"method": "r²SCAN+rVV10", "program": "dft", "energy_above_hull_meV_per_atom": 0, "magnetic_order": "none"}, "notes_on_the_results": {"notes": ["Among the atoms of Cl, Vzz lies along 3 different directions.", "By Löwdin's projections, Cl's p orbital along the axis of Vzz holds 1.72 electrons, and the two across it 1.89 each on average. These counts move charge from anions to cations, so they compare only between sites with like neighbours, and to about 0.03 electron. In our tests an imbalance of under 0.2 electron followed the gradient poorly."]}, "run_times": {"this_property": ["r²SCAN+rVV10 single point with electric field gradients (10 atoms, 5×5×5 k-mesh): 18 s on 4 vCPUs (Intel Xeon).", "r²SCAN+rVV10 single point (10 atoms, 5×5×5 k-mesh): 19 s on 4 vCPUs (Intel Xeon).", "Together these used 2.5 vCPU-minutes."]}}